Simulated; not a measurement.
{"material": "amorphous SiO₂/largely crystalline HfO₂ with an oxide layer of 75% Ga and 25% Mo", "family": "dipole layers between amorphous silica and largely crystalline hafnia", "design": {"dopant": "Mo", "codopant": "Ga", "share": 75}, "added_cations_1e14_per_cm2": {"Ga": 5.44, "Mo": 1.81}, "method": "Learned potentials made this structure. NEP89 quenched the two films, and PET-MAD relaxed them, and then, with every mass set to 25 u, melted the middle of the stack at 5000 K, held it at 3200 K for 4.5 ps, cooled it to 1400 K in 9 ps and then to 100 K, and relaxed it. r²SCAN at 500 eV (PAW, Γ point, dipole correction) then relaxed it for up to 12 steps, towards 0.12 eV/Å. Atoms tagged 0 stayed where the potentials put them, and those tagged 2 moved as one body. The undoped stacks' and crystalline oxides' values were calculated beforehand in the DFT code, with the same PAW files. A threshold shift is the vacuum step of a blank, which is the same stack with a layer of HfO₂, less this stack's.", "check_against_measurements": "This method missed its check: for six elements, differences between mean shifts were 0.32 V off, where 0.25 was allowed and predicting no change gives 0.44. That supports a large change's direction, and not its size. The other quantities are unchecked. No measured shift was compared for Ga. No measured shift was compared for Mo.", "limits": "There is no silicon channel, gate metal or fixed charge, and the layer was put at the interface by hand. The potentials have no explicit long-range electrostatics. PET-MAD's energies favour large dipoles more than r²SCAN's do, so it probably exaggerates differences between layers. The slab's free faces can set its gap. The melt's height is fixed by an assumed volume for each oxide, which the added thickness mostly repeats.", "note": "This is one small glass. Its step scatters from glass to glass by 0.6 to 1.2 V, depending on the layer, so only the mean of many is a prediction. A state's shares are as the DFT code divides it among the atoms, and another division would give other shares.", "zero_of_the_shifts": "The blank only adds HfO₂ to HfO₂, which should shift nothing, yet its vacuum step lies 0.26 ± 0.05 V from that of the stack with no layer, for an unknown cause. So the zero of these shifts is unsure by about that much, and those from the blank were mostly more negative than the measured ones.", "threshold_shift_of_all_cells_V": {"mean": 0.204, "standard_error": 0.068, "cells": 126, "mean_from_the_stack_with_no_layer": 0.467}, "r2SCAN": {"vacuum_step_hafnia_less_silica_eV": -2.384, "slab_gap_eV": 2.686, "highest_filled_state_shares": {"Si": 0.03, "O": 0.96, "Hf": 0.0, "Ga": 0.01, "Mo": 0.0}, "lowest_empty_state_shares": {"Si": 0.0, "O": 0.4, "Hf": 0.04, "Ga": 0.0, "Mo": 0.55}, "threshold_shift_V": 0.471, "largest_force_left_eV_per_angstrom": 0.979, "dopants": {"Ga": {"effective_coordination_number": 3.72, "oxygen_bond_angstrom": 1.827, "share_of_its_oxygens_on_Si": 0.5, "share_of_its_oxygens_on_Hf": 0.55}, "Mo": {"effective_coordination_number": 3.93, "oxygen_bond_angstrom": 1.786, "share_of_its_oxygens_on_Si": 0.22, "share_of_its_oxygens_on_Hf": 0.56}}, "Si_O_Si_bridges": 39, "oxygens_on_one_Si": 18, "O_O_bonds": 0}, "structure_from_the_learned_potentials": {"cell_angstrom": [10.5, 10.5, 29.0], "elements": "Si Si O O O O Si Si O Si Si Si O O Si O O O O O Si Si Si O Si Si O O Si Si O Si O O O O O Si Si O O O O O O O O O O O Si O Si O O O Si O O O Si O O O O O O O O Si Si O O O O O O O O Hf Hf O Hf Hf O O Hf O O Hf Hf O O O Hf O O O O O O O Hf O O Hf Hf Hf Hf O O Hf Hf O O O Hf Hf O O O O O O Hf O O Hf Hf O O O O Hf O O Hf O O O Hf O Hf O O O O Ga O O Ga Ga O Ga O Ga O O O O Ga O O Mo Mo O O", "tags": "01010001011101111101010101100000111011110001101110110101101000011001101012222211222222211221121212121111111222211221222111212212121221111122111111111111111111111111111", "positions_angstrom": [[0.085, 1.847, 6.179], [1.04, 8.142, 9.18], [5.733, 1.923, 8.841], [2.131, 9.682, 12.706], [9.48, 2.924, 5.548], [9.494, 8.159, 6.119], [8.336, 3.964, 6.174], [2.249, 8.057, 12.782], [6.788, 7.422, 5.889], [9.061, 2.522, 14.217], [6.855, 1.741, 9.989], [2.252, 10.203, 11.142], [6.843, 3.628, 5.6], [1.326, 3.78, 11.736], [4.538, 8.524, 10.971], [7.559, 3.18, 14.153], [0.796, 7.338, 12.518], [4.214, 9.491, 14.98], [8.656, 5.58, 6.07], [5.976, 8.574, 11.723], [0.212, 9.227, 6.47], [10.236, 3.61, 11.595], [4.4, 2.756, 8.446], [8.079, 9.722, 12.652], [8.275, 7.118, 6.551], [8.714, 7.48, 9.634], [1.395, 9.022, 10.451], [4.267, 8.167, 5.108], [3.259, 9.254, 5.858], [3.869, 7.798, 8.226], [1.657, 8.867, 5.746], [5.261, 3.991, 5.861], [8.872, 2.495, 20.268], [8.033, 6.477, 10.674], [10.262, 8.329, 14.805], [4.216, 2.88, 5.236], [3.491, 7.597, 11.812], [7.268, 9.514, 11.293], [8.22, 5.924, 12.171], [3.631, 3.331, 9.723], [1.594, 2.156, 5.63], [10.28, 0.24, 5.983], [2.362, 7.375, 8.654], [4.821, 7.896, 9.514], [1.461, 10.162, 19.345], [8.092, 7.309, 8.171], [6.585, 0.339, 10.734], [1.683, 1.102, 10.692], [8.302, 1.612, 9.258], [3.715, 9.208, 7.428], [1.939, 9.087, 18.263], [8.29, 8.945, 10.172], [5.203, 6.975, 5.787], [6.806, 5.387, 12.639], [8.313, 3.641, 7.755], [3.83, 9.976, 10.76], [3.82, 10.381, 16.276], [0.012, 2.103, 7.78], [10.308, 7.168, 9.548], [4.516, 6.73, 7.226], [3.172, 1.799, 5.907], [5.078, 5.465, 5.161], [3.427, 1.845, 7.518], [8.8, 6.981, 13.323], [9.904, 3.439, 9.999], [3.462, 0.288, 5.35], [4.916, 3.97, 7.473], [1.321, 1.444, 14.104], [6.765, 2.913, 11.086], [9.313, 2.744, 8.649], [10.376, 6.978, 13.797], [0.502, 9.185, 8.088], [6.726, 2.402, 16.632], [4.321, 4.244, 22.08], [1.844, 2.489, 23.837], [4.653, 5.994, 23.891], [9.903, 2.487, 23.892], [1.845, 5.992, 23.838], [3.426, 1.254, 18.053], [7.527, 6.016, 18.174], [3.21, 9.491, 22.364], [7.093, 9.493, 23.836], [5.798, 7.74, 23.466], [0.547, 4.236, 23.467], [4.321, 0.742, 22.081], [1.793, 7.742, 21.879], [0.546, 7.738, 23.466], [0.584, 8.095, 18.096], [8.875, 9.469, 16.632], [0.549, 0.737, 23.467], [8.461, 9.49, 22.364], [2.975, 7.926, 18.825], [5.898, 7.681, 18.003], [9.573, 0.738, 22.079], [4.962, 0.805, 19.258], [7.044, 7.738, 21.879], [0.637, 4.575, 17.861], [1.844, 9.489, 23.837], [8.293, 7.894, 18.557], [7.095, 5.993, 23.839], [2.409, 3.903, 14.601], [4.602, 9.539, 20.159], [4.861, 4.148, 20.004], [0.649, 6.039, 19.952], [4.472, 4.079, 16.37], [9.827, 7.663, 19.861], [7.873, 2.156, 18.39], [3.21, 5.993, 22.365], [5.796, 0.74, 23.467], [4.652, 9.49, 23.891], [7.091, 2.489, 23.836], [8.596, 9.609, 14.505], [3.066, 5.778, 15.047], [9.904, 5.988, 23.889], [1.793, 4.24, 21.881], [2.598, 7.479, 14.226], [8.46, 2.487, 22.366], [8.461, 5.988, 22.364], [4.65, 2.494, 23.893], [0.883, 2.622, 19.693], [6.893, 5.195, 16.377], [4.952, 6.374, 14.86], [9.571, 4.236, 22.081], [3.724, 2.354, 20.337], [3.211, 2.493, 22.364], [7.043, 0.74, 21.88], [6.86, 8.849, 15.362], [5.796, 4.242, 23.468], [2.172, 5.849, 18.612], [7.041, 4.242, 21.881], [8.492, 4.15, 18.316], [1.793, 0.743, 21.88], [9.572, 7.739, 22.077], [4.804, 7.614, 19.723], [6.006, 5.704, 19.498], [8.678, 5.96, 20.154], [7.037, 9.28, 17.47], [9.244, 6.289, 16.831], [4.322, 7.742, 22.078], [9.903, 9.488, 23.891], [10.369, 0.788, 19.94], [2.434, 9.672, 16.855], [10.03, 4.252, 19.661], [3.602, 6.002, 20.269], [2.48, 6.32, 16.771], [9.35, 9.533, 20.345], [0.496, 5.819, 14.746], [6.458, 3.616, 12.683], [6.04, 2.67, 19.332], [3.312, 4.179, 18.646], [2.517, 2.684, 10.944], [5.27, 8.088, 14.863], [5.096, 10.224, 17.317], [2.489, 2.528, 18.882], [5.149, 3.53, 14.023], [9.928, 7.974, 16.633], [9.497, 4.943, 12.131], [3.688, 1.351, 15.522], [9.814, 3.297, 15.422], [9.531, 1.111, 18.224], [10.265, 4.842, 16.181], [8.896, 0.981, 14.7], [3.502, 2.11, 12.507], [6.019, 3.774, 15.688], [2.804, 2.219, 14.142], [6.966, 0.314, 18.776], [9.654, 2.511, 12.683]]}, "structure_after_r2SCAN": {"cell_angstrom": [10.5, 10.5, 29.0], "elements": "Si Si O O O O Si Si O Si Si Si O O Si O O O O O Si Si Si O Si Si O O Si Si O Si O O O O O Si Si O O O O O O O O O O O Si O Si O O O Si O O O Si O O O O O O O O Si Si O O O O O O O O Hf Hf O Hf Hf O O Hf O O Hf Hf O O O Hf O O O O O O O Hf O O Hf Hf Hf Hf O O Hf Hf O O O Hf Hf O O O O O O Hf O O Hf Hf O O O O Hf O O Hf O O O Hf O Hf O O O O Ga O O Ga Ga O Ga O Ga O O O O Ga O O Mo Mo O O", "tags": "01010001011101111101010101100000111011110001101110110101101000011001101012222211222222211221121212121111111222211221222111212212121221111122111111111111111111111111111", "positions_angstrom": [[0.085, 1.847, 6.179], [1.07, 8.183, 9.204], [5.733, 1.923, 8.841], [2.345, 9.302, 12.848], [9.48, 2.924, 5.548], [9.494, 8.159, 6.119], [8.336, 3.964, 6.174], [2.591, 7.678, 12.797], [6.788, 7.422, 5.889], [9.258, 2.48, 14.225], [6.843, 1.788, 10.009], [2.375, 10.043, 11.364], [6.843, 3.628, 5.6], [1.451, 3.82, 11.688], [4.712, 8.481, 10.946], [7.679, 3.083, 14.116], [1.134, 7.023, 12.471], [4.613, 9.309, 14.778], [8.656, 5.58, 6.07], [6.142, 8.568, 11.738], [0.212, 9.227, 6.47], [10.372, 3.659, 11.556], [4.4, 2.756, 8.446], [8.286, 9.752, 12.601], [8.275, 7.118, 6.551], [8.74, 7.536, 9.606], [1.466, 9.05, 10.476], [4.267, 8.167, 5.108], [3.259, 9.254, 5.858], [3.869, 7.798, 8.226], [1.657, 8.867, 5.746], [5.261, 3.991, 5.861], [9.452, 2.43, 20.247], [8.053, 6.552, 10.669], [10.723, 8.173, 14.685], [4.216, 2.88, 5.236], [3.75, 7.405, 11.685], [7.388, 9.581, 11.288], [8.386, 5.997, 12.129], [3.629, 3.276, 9.74], [1.594, 2.156, 5.63], [10.28, 0.24, 5.983], [2.362, 7.375, 8.654], [4.921, 7.967, 9.441], [2.042, 10.114, 19.276], [8.092, 7.309, 8.171], [6.63, 0.4, 10.817], [1.835, 1.016, 11.194], [8.296, 1.642, 9.293], [3.715, 9.208, 7.428], [2.504, 9.05, 18.17], [8.336, 9.023, 10.104], [5.203, 6.975, 5.787], [7.045, 5.418, 12.722], [8.313, 3.641, 7.755], [3.944, 9.91, 10.913], [4.358, 10.219, 16.085], [0.012, 2.103, 7.78], [10.33, 7.221, 9.59], [4.516, 6.73, 7.226], [3.172, 1.799, 5.907], [5.078, 5.465, 5.161], [3.427, 1.845, 7.518], [9.05, 7.098, 13.212], [9.953, 3.421, 9.996], [3.462, 0.288, 5.35], [4.916, 3.97, 7.473], [1.713, 1.334, 14.196], [6.743, 2.984, 11.096], [9.313, 2.744, 8.649], [10.613, 6.79, 13.697], [0.502, 9.185, 8.088], [7.267, 2.402, 16.655], [4.936, 4.202, 22.055], [2.46, 2.446, 23.812], [5.269, 5.951, 23.866], [10.519, 2.444, 23.867], [2.46, 5.949, 23.813], [3.984, 1.262, 18.001], [8.11, 6.027, 18.244], [3.826, 9.448, 22.339], [7.709, 9.45, 23.811], [6.414, 7.697, 23.441], [1.162, 4.194, 23.442], [4.936, 0.699, 22.055], [2.408, 7.699, 21.854], [1.161, 7.695, 23.441], [1.152, 8.075, 17.99], [9.398, 9.378, 16.515], [1.165, 0.695, 23.442], [9.077, 9.447, 22.339], [3.537, 7.889, 18.731], [6.479, 7.61, 17.977], [10.189, 0.696, 22.054], [5.502, 0.775, 19.153], [7.659, 7.695, 21.854], [1.194, 4.451, 17.81], [2.46, 9.447, 23.812], [8.824, 7.929, 18.578], [7.71, 5.95, 23.814], [2.676, 3.763, 15.015], [5.159, 9.508, 20.096], [5.413, 4.106, 19.962], [1.219, 6.011, 19.866], [5.148, 4.145, 16.561], [10.408, 7.642, 19.779], [8.454, 2.114, 18.381], [3.825, 5.951, 22.34], [6.411, 0.698, 23.442], [5.268, 9.448, 23.866], [7.706, 2.447, 23.811], [9.064, 9.518, 14.353], [4.002, 5.424, 15.061], [10.519, 5.945, 23.864], [2.409, 4.198, 21.856], [3.118, 6.873, 14.086], [9.076, 2.445, 22.34], [9.076, 5.946, 22.339], [5.266, 2.451, 23.867], [1.456, 2.585, 19.721], [7.61, 5.146, 16.403], [5.758, 6.376, 14.968], [10.186, 4.194, 22.055], [4.3, 2.3, 20.315], [3.826, 2.45, 22.339], [7.658, 0.697, 21.855], [7.354, 8.889, 15.246], [6.411, 4.199, 23.443], [2.738, 5.805, 18.496], [7.656, 4.199, 21.856], [9.052, 4.104, 18.339], [2.409, 0.7, 21.854], [10.187, 7.697, 22.052], [5.35, 7.581, 19.661], [6.567, 5.668, 19.531], [9.261, 5.94, 20.13], [7.561, 9.227, 17.359], [9.874, 6.257, 17.017], [4.937, 7.7, 22.053], [10.519, 9.445, 23.866], [10.958, 0.741, 19.909], [2.97, 9.635, 16.754], [10.618, 4.218, 19.621], [4.155, 5.978, 20.227], [3.166, 6.15, 16.661], [9.963, 9.493, 20.335], [0.47, 5.566, 14.626], [6.479, 3.702, 12.694], [6.602, 2.622, 19.31], [3.836, 4.133, 18.658], [2.647, 2.629, 11.067], [5.851, 8.075, 14.61], [5.605, 10.103, 17.152], [3.034, 2.485, 18.867], [5.311, 3.876, 14.184], [10.487, 7.911, 16.522], [9.662, 5.028, 12.042], [4.248, 1.22, 15.41], [9.9, 3.204, 15.525], [10.102, 1.046, 18.206], [10.673, 4.704, 16.198], [9.163, 0.916, 14.614], [3.777, 2.394, 12.618], [6.65, 3.814, 15.748], [3.147, 2.197, 14.279], [7.483, 0.279, 18.642], [9.828, 2.602, 12.71]]}, "run_times": ["melt and quench of 2 cells with the learned potential PET-MAD, 64 runs (167 atoms): 2,276 to 6,122 s each on 4 vCPUs (AMD EPYC, Intel Xeon).", "r²SCAN relaxation, 128 runs (167 atoms): 87 to 890 s each on 16 vCPUs (AMD EPYC, Intel Xeon).", "HSE06 single point, 4 runs (167 atoms): 673 to 1,024 s each on 16 vCPUs (AMD EPYC, Intel Xeon)."]}